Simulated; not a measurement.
{"formula": "YNiPdIn", "space_group": "F-43m", "property": "plasma frequency and Fermi velocity", "method": {"name": "r²SCAN", "program": "The DFT code and BoltzTraP2 26.3.1", "known_error": "In our tests on 28 metals, its plasma frequencies missed the measured ones by 13% in the median and were mostly too high, most of all in the magnets Fe and FeSn, at 1.7 and 2.6 times the measured."}, "notes": ["BoltzTraP2 interpolated the bands from 104 irreducible k-points. The sums over the Fermi surface are at 300 K, without spin–orbit coupling. The plasma frequency is Drude's, unscreened. All electrons are taken to have one mean free path λ, which isn't calculated. Correlations that make electrons heavier are left out."], "values": {"plasma_frequency_eV": 5.49, "rms_fermi_velocity_1e5_m_per_s": 6.14, "resistivity_times_mean_free_path_1e-16_ohm_m2": 10.3}, "structure": {"cell": {"a": 6.62}, "sites": [["Y", "4a", 0, 0, 0], ["Ni", "4c", 0.25, 0.25, 0.25], ["Pd", "4d", 0.75, 0.75, 0.75], ["In", "4b", 0.5, 0.5, 0.5]], "relaxed_in": "r²SCAN", "starting_structure": "a calculated one from the Open Quantum Materials Database"}, "ground_state": {"method": "r²SCAN", "program": "dft", "energy_above_hull_meV_per_atom": 103, "magnetic_order": "none"}, "notes_on_the_results": {"notes": ["On their own k-mesh, these sums have 0.55 states per eV and atom at the Fermi level."]}, "run_times": {"this_property": ["r²SCAN single point with band energies, 3 runs (4 atoms, 9×9×9 k-mesh): from 7 s (bands at 45 k-points) to 20 s (bands at 320 k-points) on 4 vCPUs (AMD EPYC), summing to 35 s.", "BoltzTraP2, band interpolation and Boltzmann transport, 2 runs (4 atoms, 4 bands): 9 s (45 irreducible k-points) and 10 s (104 irreducible k-points) on 4 vCPUs (Intel Xeon).", "Together these used 3.6 vCPU-minutes."]}}